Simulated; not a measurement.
{"property": "adsorption energy", "adsorbate": "N2O", "adsorbate_name": "nitrous oxide", "adsorbate_formula": "N2O", "surface": "a free monolayer of h-BN", "series": ["Adsorption of oxidants on a free monolayer of h-BN, changing the oxidant", "Adsorption of N2O on layered materials, changing the material"], "definition": "The energy of the slab with one adsorbate, less those of the relaxed clean slab and the free adsorbate, so that a negative one means binding. It has no zero-point, thermal or spin–orbit term.", "method": "Plane-wave PAW DFT, with a dipole correction and Gaussian smearing of 0.01 eV, extrapolated to none. r²SCAN+rVV10 relaxed the slabs at a cutoff of 570 eV with the Γ point. rev-vdW-DF2, RPBE-D3, HSE06-D3 and ωB97M-V are self-consistent single points on those structures, at 510 eV (570 for ωB97M-V). D3 is the dftd3 library's, with zero damping for RPBE and Becke–Johnson damping for HSE06. The free adsorbate is in a box, at Γ. The DFT code's cutoffs are the middle of a smooth edge, and its single points have its search for lower electronic states. The slab's runs have no spin, and that with the adsorbate was tested for a magnetic state.", "slab": "The sheet has the bulk crystal's lattice, and one atom is held so that it can't drift. Its cell has 25 B and 25 N, and one adsorbate on one side, which is 0.74 per nm².", "search": "The learned potential PET-MAD with D3 proposed poses from 80 starts and 24 further moves. DFT took a few steps in 10 trials, and went on to relax 4. The search was for the whole molecule, and didn't look for its reactions, whose products may lie much lower. Starts were put in contact, so a barrier may lie between the gas and a structure here.", "known_errors": "Against 9 measured energies of hydrocarbons, N₂ and CO on graphite or graphene, r²SCAN+rVV10 passed our check. It missed them by 0.01 eV on average (3% of their mean), and changes between like cases by 0.02 eV (7%). The other methods' errors in the energies were 6% in rev-vdW-DF2 and 6% in RPBE-D3. No other layered crystal was checked, so this case counts as unchecked. In 76 adsorptions of molecules on silicon and, less often, its oxide and nitride, mostly weak ones, the mean differences from our values corrected to CCSD(T) were 8% (0.05 eV) for r²SCAN+rVV10, 10% for rev-vdW-DF2, 12% for ωB97M-V, 15% for RPBE-D3 and 17% for HSE06-D3. In 70 random cases, two searches that were at least as thorough as this one differed by over 0.05 eV in five (by up to 1.2 eV, or about 50%), and in a sixth only one of them found a minimum with the molecule whole. So a lower structure is missed in a few per cent or more. In 25 cases, 1.3 to 2 times the area moved the energy by 0.02 eV on average (1%), and 0.19 at most. In 27 cases on nine crystalline faces, a slab half as thick again moved it by 0.01 eV on average (1%) and 0.08 at most, but on rutile TiO₂(110) the thickness moved it by up to 0.3 eV (12%).", "adsorption_energy_eV": {"r²SCAN+rVV10": -0.18, "rev-vdW-DF2": -0.15, "RPBE-D3": -0.15, "HSE06-D3": -0.16, "ωB97M-V": -0.19}, "agreement": "The 5 functionals agree on the sign. They span 0.04 eV, or 22% of r²SCAN+rVV10's value.", "in_r²SCAN+rVV10": {"geometry": {"about": "A bond here is a distance within 0.4 Å of the sum of two covalent radii, or 0.3 Å with H.", "binding": "No atom of it is within bonding distance of the surface, and it has no ordinary hydrogen bond.", "pair_that_comes_nearest_to_a_bond_ang": {"adsorbate O to surface B": 3.16}, "height_of_its_lowest_O_over_the_outermost_B_and_N_ang": 3.08, "its_most_changed_bonds_free_and_adsorbed_ang": {"N–O": [[1.179, 1.18]], "N–N": [[1.126, 1.126]]}, "largest_move_in_the_slab_but_for_H_ang": {"N": 0.05}, "shortest_distance_to_its_periodic_images_ang": 10.31}, "parts_of_the_energy_eV": {"straining_the_slab": 0.0, "straining_the_adsorbate": 0.0, "joining_the_two_in_those_shapes": -0.18}, "rVV10's_term_within_the_whole_eV": -0.11, "bader_charges_e": {"net_on_the_adsorbate's_atoms": -0.01}, "dipole_of_the_free_adsorbate_debye": 0.12, "shift_of_the_vacuum_level_on_adsorption_eV": -0.01, "vibrations": {"about": "Harmonic and unscaled. The slab is fixed. Modes against the surface are rough, and those under 100 cm⁻¹ aren't listed.", "free_per_cm": [2343, 1338, 617, 616], "adsorbed_per_cm": [2336, 1335, 613, 609], "change_of_zero_point_energy_on_adsorption_eV": 0.01}, "structure": {"about": "In Å, from the slab's nearest atom, with z along the outward normal.", "cell_ang": [[12.503, 0.0, 0.0], [-6.251, 10.828, 0.0], [0.0, 0.0, 17.0]], "adsorbate": ["N 1.08 -0.68 3.17", "N 0.27 0.09 3.13", "O -0.58 0.91 3.09"], "nearest_atoms_of_the_slab": ["N 0.00 0.00 0.00", "B -1.25 0.72 0.00", "B 1.25 0.72 0.00", "N -1.25 2.17 0.00", "B 0.00 -1.45 0.00", "N 1.25 -2.17 -0.01", "N 2.50 0.00 0.00", "B 2.50 -1.44 0.00", "B 0.00 2.89 0.01", "N -2.50 0.00 0.01", "N 1.25 2.17 0.01"]}}, "orbital_levels_from_the_vacuum_eV": {"about": "A thin slab's edges differ from a thick crystal's, and may be those of either face. An empty level within 1.2 eV of the vacuum is left out.", "r²SCAN+rVV10": {"clean_slab_over_the_whole_zone": {"highest_filled": -6.03}, "free_adsorbate": {"highest_filled": -8.64, "lowest_empty": -1.22}, "clean_slab_on_the_mesh": {"highest_filled": -6.44}, "with_the_adsorbate_on_the_mesh": {"highest_filled": -6.43, "lowest_empty": -1.29, "shares_of_those_on_the_adsorbate": [0.0, 0.93]}}, "HSE06": {"clean_slab_over_the_whole_zone": {"highest_filled": -6.57}, "free_adsorbate": {"highest_filled": -9.42}, "clean_slab_on_the_mesh": {"highest_filled": -7.0}, "with_the_adsorbate_on_the_mesh": {"highest_filled": -6.99, "shares_of_those_on_the_adsorbate": [0.0]}}}, "runs_below": "They are those on the slab with its adsorbate, and any that ran out of memory. The references' had like inputs, and are left out with their warnings. The first steps were stopped after six on purpose, which the DFT code can call a failure.", "run_times": ["search for poses with the learned potential PET-MAD-S 1.6.0 and D3 (53 atoms): 349 s on 16 vCPUs (Intel Xeon).", "r²SCAN+rVV10 first steps from several poses in the DFT code, 3 runs (53 atoms): 117 to 240 s each on 8 vCPUs (AMD EPYC, Intel Xeon).", "r²SCAN+rVV10 relaxation, 4 runs (53 atoms): 14 to 58 s each on 8 vCPUs (AMD EPYC, Intel Xeon).", "r²SCAN+rVV10 forces at displaced structures, for vibrations, in the DFT code (53 atoms): 773 s on 8 vCPUs (Intel Xeon).", "r²SCAN+rVV10 single point, 2 runs (53 atoms): 32 to 103 s each on 8 vCPUs (AMD EPYC).", "rev-vdW-DF2 and RPBE single points (53 atoms): 13 s on 8 vCPUs (AMD EPYC).", "HSE06 single point (53 atoms): 76 s on 8 vCPUs (AMD EPYC).", "ωB97M-V single point (53 atoms): 239 s on 8 vCPUs (AMD EPYC)."]}